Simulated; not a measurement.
{"formula": "V2AlC", "space_group": "P6_3/mmc", "property": "dilute substitutional solute", "of": {"solute": "W"}, "method": {"name": "r²SCAN supercell, relaxed in a fixed cell and corrected for its strain", "program": "dft", "known_error": "In pure non-magnetic metals, plain r²SCAN missed 22 measured heats of solution by 0.13 eV on average and up to 0.5, 32 changes of volume by 0.6 Å³ and up to 3.8, with transition metals' the worst, and 18 bindings with a vacancy by 0.07 eV and up to 0.2, and all three heats at saturation were 0.3 to 0.7 eV too high; no compound was checked."}, "notes": ["One atom of W took the place of one of V or Al or C in a supercell of 96 atoms that repeats every 10.0 Å, and the atoms were relaxed in the fixed cell. Each of three unlike sites was calculated.", "No site between the atoms was calculated. Each relaxation kept its starting symmetry, so a lower form with less would have been missed. Zero-point motion and the entropy of vibrations are left out."], "structure": {"cell": {"a": 2.885, "c": 13.116}, "sites": [["V", "4f", "1/3", "2/3", 0.5856], ["Al", "2c", "1/3", "2/3", 0.25], ["C", "2a", 0, 0, 0]], "relaxed_in": "r²SCAN", "starting_structure": "a calculated one from the Materials Project"}, "values": {"replaces": "V", "heat_of_solution_from_its_element_eV": 0.06, "chemical_potential_of_the_replaced_atom_for_that_heat_from_its_element_eV": -0.86, "heat_of_solution_at_saturation_eV": 0.21, "change_of_volume_Å3_per_solute_atom": 2.2}, "ground_state": {"method": "r²SCAN", "program": "dft", "energy_above_hull_meV_per_atom": 0, "magnetic_order": "none"}, "notes_on_the_results": {"notes": ["Its heat of solution on V is 0.06 eV, counted from bcc W (space group Im-3m). That is for the growth of the host that favours the solute most, with a chemical potential, counted from the element at 0 K, of −0.86 eV for V, in equilibrium with solid VAl₃ from the Materials Project and solid V₁₂Al₃C₈ from the Materials Project. It would be 0.74 eV on Al and 8.18 eV on C, in the growth that favours each. So those differences aren't site preferences. In a growth in which the host is poorest in V, the W prefers the site of V to that of Al by 1.19 eV. In a growth in which the host is poorest in Al, the W prefers the site of Al to that of V by 0.04 eV. In a growth in which the host is poorest in C, the W prefers the site of V to that of Al by 0.37 eV. At saturation the heat on V is 0.21 eV, with chemical potentials, counted from the elements at 0 K, of −0.02 eV for W and −0.73 eV for V, in equilibrium with solid V₁₂Al₃C₈ from the Materials Project, solid W₃Al (structure by analogy) and solid W₃Al₈ (structure by analogy). That heat depends on how stable solid W₃Al and solid W₃Al₈ really are, for which only a predicted structure was used. The higher that is, the less dissolves.", "Relaxing moves the nearest atoms: 3 C by 0.04 Å outwards on average. By the cell's stress and the host's bulk modulus, each atom of W would swell the crystal by 2.2 Å³, or 19% of a mean atom's volume. The W has next to no moment."]}, "run_times": {"this_property": ["Choice of a supercell: 2 s on 16 vCPUs (Intel Xeon).", "r²SCAN single point, 3 runs (8 atoms, 2,160 k-points): 7 to 13 s each on 4 vCPUs, summing to 32 s.", "r²SCAN single point, 6 runs (96 atoms): from 82 s (18 k-points, spin-polarised) to 3.4 min (180 k-points) on 16 vCPUs, summing to 12 min.", "r²SCAN relaxation in a fixed cell, 6 runs (96 atoms, 18 k-points): from 44 s (4 steps) to 68 s (5 steps) on 16 vCPUs (AMD EPYC), summing to 5.8 min.", "Together these used 4.9 vCPU-hours.", "Its runs, timed or not, include those on the perfect crystal, but not any shared ones behind its elements' energies and its competing phases."]}}